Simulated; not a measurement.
{"formula": "Rb2CuAsO4", "space_group": "P2_1/m", "property": "band gap", "method": {"name": "HSE06, without phonons or spin–orbit coupling, but for the values that name the coupling", "program": "dft", "known_error": "In our tests on 80 compounds of Cu or Ag, HSE06 missed the measured gap by 0.35 eV on average, and was usually too narrow."}, "notes": ["The remaining notes are on the crystal's structure and ground state.", "r²SCAN binds monovalent Cu in oxides too weakly against divalent Cu and the metal, by about 0.1 eV for each Cu atom in our test against measurement. So it makes Cu₂O unstable against CuO and Cu, though the real one is stable."], "structure": {"cell": {"a": 6.267, "b": 6.025, "c": 8.076, "beta": 98.37}, "sites": [["Rb", "2e", 0.191, 0.25, 0.526], ["Rb", "2e", 0.5392, 0.25, 0.1687], ["Cu", "2a", 0, 0, 0], ["As", "2e", 0.7365, 0.25, 0.7209], ["O", "2e", 0.5142, 0.25, 0.8137], ["O", "2e", 0.6897, 0.25, 0.5116], ["O", "4f", 0.1097, 0.5172, 0.221]], "relaxed_in": "r²SCAN", "starting_structure": "a guess, made by putting other elements into another crystal's structure, and relaxing or resizing it with learned potentials"}, "values": {"band_gap_eV": 3.51, "gap_type": "direct", "valence_top_at": "Γ", "conduction_bottom_at": "Γ", "least_direct_gap_eV": 3.51, "band_gap_with_spin_orbit_eV": 3.51}, "ground_state": {"method": "r²SCAN", "program": "dft", "energy_above_hull_meV_per_atom": 1, "band_gap_eV": 2.36, "magnetic_order": "none"}, "notes_on_the_results": {"notes": ["Spin–orbit coupling doesn't change the gap in r²SCAN on this structure, and so is taken not to change HSE06's."]}, "run_times": {"this_property": ["HSE06 single point with band energies (16 atoms, 36 k-points, bands at 3 k-points): 45 s on 16 vCPUs (Intel Xeon).", "r²SCAN+SOC single point with band energies (16 atoms, 36 k-points, with a search for the band edges over many further k-points): 25 s on 16 vCPUs (Intel Xeon).", "Together these used 19 vCPU-minutes.", "Of these, the runs added for a study of the band edges with spin–orbit coupling (methods run: r²SCAN+SOC) used 6.7 vCPU-minutes.", "A calculation may also rest on runs that weren't added for it."]}}